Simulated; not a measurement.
{"formula": "La3NbSb5", "space_group": "P6_3/mcm", "property": "orbital make-up of the electronic states", "method": {"name": "r²SCAN+rVV10, with Löwdin's projections of the states", "program": "our DFT code", "known_error": "In our tests on 61 crystals, our DFT code and VASP agreed within 0.05 eV on a centre and 1 point on a share nine times in ten, but another choice of orbitals often changes a share by 10 to 60% of itself, and typically moves a centre by 0.1 eV, or by 0.3 for an early metal's d and 0.7 for a metal's p."}, "notes": ["Our DFT code projects the states on free atoms' orbitals, made orthogonal by Löwdin's method, and our own script averages over energy, so counts and shares are approximate.", "A shell's centre is the mean energy of the middle 80% of its filled states, over all its element's atoms, and its marks are the means around their 10% and 90% points. Its count includes its share of the bonds, so a formally empty shell has one too.", "Energies are from the Fermi level, and states are counted down to −12 eV, or −17 for La 5d, Nb 4d, Sb 5s and Sb 5p. A shell may have gaps between its marks, so its centre is a mean and needn't be a level. Weight in a distant band can pull a mark far out, and the centre too.", "Densities of states are of both spins, and are converged to about 5%, except beside narrow peaks and in dips. Those at the Fermi level are averaged over about 0.1 eV, so beside a steep edge they take in its tail.", "The rest of the states lies in shells that aren't named, such as most elements' outer s, or in no orbital, as between the atoms. Most metals' empty p shells aren't projected on, so their neighbours' counts and shares take in part of that weight.", "The d shell of La is wide enough to take in part of the neighbours' states, so its weight in the filled states and at the Fermi level can be too high.", "The f shell of La is empty in the free atom, so its count is mixed in from other states, and its weight in the filled states and at the Fermi level depends much on the projection.", "These states are calculated without spin–orbit coupling, which would split Sb 5p."], "structure": {"cell": {"a": 9.585, "c": 6.253}, "sites": [["La", "6g", 0.3823, 0, 0.25], ["Nb", "2b", 0, 0, 0], ["Sb", "4d", "1/3", "2/3", 0], ["Sb", "6g", 0.7456, 0, 0.25]], "relaxed_in": "r²SCAN+rVV10", "starting_structure": "a calculated one from the Alexandria database"}, "values": {"filled_shells": {"La 5d": {"electrons_per_atom": 2.2, "centre_eV": null, "lower_mark_eV": null, "upper_mark_eV": -1.0}, "La 4f": {"electrons_per_atom": 0.2, "centre_eV": -1.58, "lower_mark_eV": -4.5, "upper_mark_eV": -0.3}, "Nb 4d": {"electrons_per_atom": 4.2, "centre_eV": -2.7, "lower_mark_eV": -5.9, "upper_mark_eV": -1.1}, "Sb 5s": {"electrons_per_atom": 1.5, "centre_eV": -9.43, "lower_mark_eV": -10.4, "upper_mark_eV": -6.5}, "Sb 5p": {"electrons_per_atom": 3.5, "centre_eV": -2.71, "lower_mark_eV": -4.4, "upper_mark_eV": -0.9}}, "states_at_the_fermi_level_per_eV_per_atom": 0.43, "mean_states_per_eV_per_atom_in_ranges_from_the_fermi_level": {"−1.5 to 0 eV": 0.44, "−0.3 to 0 eV": 0.29, "0 to 0.3 eV": 0.84, "0 to 1.5 eV": 0.77}, "shares_at_the_fermi_level_percent": {"Sb 5p": 38, "Nb 4d": 30, "La 5d": 19, "La 4f": 7, "Sb 5s": 1, "the rest": 4}, "states_at_the_fermi_level_per_eV_per_atom_of_its_element": {"La 5d": 0.25, "La 4f": 0.094, "Nb 4d": 1.16, "Sb 5s": 0.01, "Sb 5p": 0.29}}, "ground_state": {"method": "r²SCAN+rVV10", "program": "our DFT code", "energy_above_hull_meV_per_atom": 42, "magnetic_order": "none"}, "notes_on_the_results": {"notes": ["Part of La 5d lies far down, among the s bands, which pull its lower mark down to −8.6 eV, and can pull its centre too, which comes out at −3.08 eV, so neither is given as a value.", "Within 1.5 eV of the Fermi level the density of states, per eV and atom and averaged over about 0.1 eV, is highest (1.35) at the upper end of that range. Within 1.5 eV of the Fermi level it is lowest (0.28) at −0.15 eV."]}, "run_times": {"this_property": ["Our DFT code, r²SCAN+rVV10 single point with density of states (18 atoms, 150 k-points, 704-point k-mesh for the density of states): 60 s on 16 vCPUs (Intel Xeon)."]}}